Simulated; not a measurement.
{"formula": "Zr2CBi", "space_group": "P6_3/mmc", "property": "electric field gradients and quadrupole couplings", "method": {"name": "r²SCAN", "program": "dft", "known_error": "In our tests on 74 crystals, 83 quadrupole couplings of various elements lay typically 10% from the measured ones, and within 25% four times in five, though small ones can be far off."}, "notes": ["The gradients are for atoms at rest. Vzz is the tensor's principal value of largest size. A coupling is the size of eQVzz/h, for the isotope's tabulated quadrupole moment Q (Stone, IAEA, INDC(NDS)-0833, 2021, and for Bi arXiv:2503.19488). The gradients are calculated with harder PAW data than usual, which can change the gradients at elements other than Bi by about a tenth.", "Spin–orbit coupling is left out, which can move the gradients at and beside Bi. In our tests it moved some heavy elements' by next to nothing, and Bi's in Bi₂Se₃ by over half."], "caution": "Some of these results are doubtful; see the notes after them.", "structure": {"cell": {"a": 3.478, "c": 14.372}, "sites": [["Zr", "4f", "1/3", "2/3", 0.5831], ["C", "2a", 0, 0, 0], ["Bi", "2c", "1/3", "2/3", 0.25]], "relaxed_in": "r²SCAN", "starting_structure": "a calculated one, made by putting other elements into a structure from the Materials Project or the Crystallography Open Database and relaxing it with the learned potential PET-OMat"}, "values": {"sites": {"Zr": {"Vzz_1e21_V_per_m2": 3.6, "asymmetry": 0.0, "isotope": "91Zr", "quadrupole_coupling_size_MHz": 15.3, "highest_NQR_line_MHz": 4.6}, "C": {"Vzz_1e21_V_per_m2": 0.13, "asymmetry": 0.0}, "Bi": {"Vzz_1e21_V_per_m2": -52.7, "asymmetry": 0.0, "Vzz_axis": "along c", "isotope": "209Bi", "quadrupole_coupling_size_MHz": 538, "highest_NQR_line_MHz": 89.7}}}, "ground_state": {"method": "r²SCAN", "program": "dft", "energy_above_hull_meV_per_atom": 1, "magnetic_order": "none"}, "notes_on_the_results": {"notes": ["By Löwdin's projections, Bi's p orbital along the axis of Vzz holds 1.34 electrons, and the two across it 1.10 each on average. These counts move charge from anions to cations, so they compare only between sites with like neighbours, and to about 0.03 electron. In our tests such counts followed large changes of a gradient, but not always those of about 10%.", "At Zr and C, a coarser mesh of k-points may change the gradient by up to a quarter, or by 0.04 × 10²¹ V/m² where it is small."]}, "run_times": {"this_property": ["r²SCAN single point with electric field gradients (8 atoms, 3,456 k-points, 800 eV cutoff): 25 s on 16 vCPUs (AMD EPYC).", "r²SCAN single point with electric field gradients (8 atoms, 1,620 k-points, 800 eV cutoff): 37 s on 4 vCPUs (AMD EPYC).", "r²SCAN single point (8 atoms, 784 k-points): 16 s on 4 vCPUs (AMD EPYC).", "Together these used 10 vCPU-minutes."]}}